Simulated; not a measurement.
{"series": "Rh(acac)(cod)* → Rh(CH3C(O)CHC(CH2)O)(cod)* + H* (acac is acetylacetonate, C5H7O2) (cod is 1,5-cyclooctadiene, C8H12) on Rh(111)", "what_changes": "the layer that covers the face", "about": "These values are gathered from the members' own records, and the series may have further members that aren't given here. A pair of members is compared in the methods that have both. The methods disagree on it if two put it in opposite orders, each by more than any stated margin, and it's otherwise too close to tell if one is within that margin. Signs are counted likewise. A percentage is null where the mean size is within the margin. Agreement between methods doesn't show that they're right.", "quantities": [{"quantity": "the top above the free molecule, in eV", "methods_and_checks": ["Plane-wave PAW DFT. rev-vdW-DF2 made the structures and vibrations, from starts that learned potentials proposed, and r²SCAN+rVV10, optB88-vdW and RPBE are single points on those structures. optB88-vdW is close kin to rev-vdW-DF2, so their agreement shows little. RPBE has no dispersion, so it binds large fragments too weakly, to the slab and to each other. A star marks what is adsorbed. Energies are electronic, with no zero-point energy unless they say so. PET-MAD ran with D3 dispersion. A covered cell keeps its whole layer, and no barrier to getting through that is counted. Against 15 barriers of small molecules on Ru, Rh, Ir and NiAl, derived from measurements (three are those of functionals that match molecular beams, one of them RPBE), the mean absolute error was 0.41 eV (46% of the mean size) in rev-vdW-DF2, 0.50 (55%) in r²SCAN+rVV10, 0.35 (39%) in optB88-vdW and 0.16 (18%) in RPBE. On average rev-vdW-DF2 put the 7 from the gas 0.56 eV (77%) too low, the 5 splittings on the surface 0.29 eV (31%) too low and the 3 recombinations 0.28 eV (22%) too high. In rev-vdW-DF2, 29 differences between them of over 0.2 eV (0.87 on average) were 58% off, and 86% had the right sign. So rev-vdW-DF2 missed our pass mark (0.2 eV and 25%, with differences under 50% off and 85% right in sign). RPBE met it. Trends between faces are barely tested. No measured case had a halogen, a precursor or a large ligand, or was on Mo or a silicide. That check is of clean faces. Among spectators only two values were checked, water's binding among O on Ru and CO's barrier to burning among O on Rh (with 0.44 of a layer, against the measured 0.5), and the mean absolute error was 0.18 eV (20% of the mean size) in rev-vdW-DF2, 0.33 (37%) in r²SCAN+rVV10, 0.18 (21%) in optB88-vdW and 0.27 (30%) in RPBE. These are too few for a pass."], "members": [{"member": "none", "rev-vdW-DF2": -2.24, "r²SCAN+rVV10": -2.99, "optB88-vdW": -2.2, "RPBE": 1.06}, {"member": "acac*, 1 in the cell, or 0.6 a nm² (acac is acetylacetonate, C5H7O2)", "note": "Its own record lists doubts.", "rev-vdW-DF2": -2.2, "r²SCAN+rVV10": -2.96, "optB88-vdW": -2.21, "RPBE": 1.24}, {"member": "acac*, 2 in the cell, or 1.3 a nm² (acac is acetylacetonate, C5H7O2)", "note": "Its own record lists doubts.", "rev-vdW-DF2": -1.89, "r²SCAN+rVV10": -2.58, "optB88-vdW": -1.94, "RPBE": 2.03}, {"member": "CH3*, 4 in the cell, or 2.5 a nm²", "note": "Its own record lists doubts.", "rev-vdW-DF2": -2.02, "r²SCAN+rVV10": -2.52, "optB88-vdW": -2.53, "RPBE": 0.9}, {"member": "NH*, 6 in the cell, or 3.8 a nm²", "note": "Its own record lists doubts.", "rev-vdW-DF2": -1.17, "r²SCAN+rVV10": -1.92, "optB88-vdW": -1.18, "RPBE": 2.27}, {"member": "C2H5*, 7 in the cell, or 4.5 a nm²", "rev-vdW-DF2": 0.19, "r²SCAN+rVV10": -0.21, "optB88-vdW": 0.05, "RPBE": 3.11}, {"member": "H*, 8 in the cell, or 5.1 a nm²", "note": "Its own record lists doubts.", "rev-vdW-DF2": -2.14, "r²SCAN+rVV10": -2.9, "optB88-vdW": -2.1, "RPBE": 1.23}, {"member": "O*, 8 in the cell, or 5.1 a nm²", "note": "Its own record lists doubts.", "rev-vdW-DF2": -1.32, "r²SCAN+rVV10": -2.09, "optB88-vdW": -1.37, "RPBE": 2.11}, {"member": "CO*, 9 in the cell, or 5.7 a nm²", "note": "Its own record lists doubts.", "rev-vdW-DF2": -2.41, "r²SCAN+rVV10": -3.33, "optB88-vdW": -2.53, "RPBE": 1.84}, {"member": "NH*, 9 in the cell, or 5.7 a nm²", "note": "Its own record lists doubts.", "rev-vdW-DF2": 0.02, "r²SCAN+rVV10": -0.7, "optB88-vdW": 0.04, "RPBE": 3.69}, {"member": "O*, 12 in the cell, or 7.6 a nm²", "note": "Its own record lists doubts. ", "r²SCAN+rVV10": -1.74, "optB88-vdW": -0.88, "RPBE": 2.89}, {"member": "H*, 16 in the cell, or 10.2 a nm²", "note": "Its own record lists doubts.", "rev-vdW-DF2": -1.75, "r²SCAN+rVV10": -2.45, "optB88-vdW": -1.74, "RPBE": 1.56}, {"member": "Si*, 16 in the cell, or 10.2 a nm²", "note": "Its own record lists doubts.", "rev-vdW-DF2": -2.42, "r²SCAN+rVV10": -3.02, "optB88-vdW": -2.52, "RPBE": -0.01}, {"member": "Al*, 18 in the cell, or 11.4 a nm²", "note": "Its own record lists doubts. ", "rev-vdW-DF2": -2.62, "r²SCAN+rVV10": -3.21, "optB88-vdW": -2.77, "RPBE": -0.35}, {"member": "Zn*, 25 in the cell, or 15.9 a nm²", "rev-vdW-DF2": 0.54, "r²SCAN+rVV10": 0.12, "optB88-vdW": 0.3, "RPBE": 2.95}, {"member": "B*, 37 in the cell, or 23.5 a nm²", "note": "Its own record lists doubts. ", "rev-vdW-DF2": -1.44, "r²SCAN+rVV10": -1.48, "optB88-vdW": -1.42, "RPBE": 1.17}]}]}